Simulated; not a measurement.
{"formula": "C8H4F6N4Zn", "space_group": "P6_4", "property": "relaxed structure and formation energy", "method": {"name": "r²SCAN+rVV10", "program": "dft", "known_error": "On molecular and organic crystals with hydrogen in our tests, none with a Hubbard U, it put 14 formation energies 0.1 eV per atom below their measured enthalpies, and made volumes 5% too small, on average. Its competing phases and elements may have used any of our builds. Put on one zero, their energies agreed within 0.13 meV per atom in nine of ten, but about one magnetic run in fifty ended in another state."}, "notes": ["A learned potential took the relaxation's first steps, and DFT finished it. No distortion of lower symmetry was looked for, except any that an order of spins or orbitals brings, so the crystal may be unstable against one.", "The hull is built from a list of measured and predicted phases of these elements, in the same method. Most of those were relaxed by a learned potential and then loosely by DFT, which in a few left the potential's cell as it was.", "An organic compound can lie far above the hull and still keep, since its bonds change only over high barriers.", "The groups are judged by their atoms' distances, and leave out bonds to metals.", "A label such as C1 counts that element's sites, in the structure's order.", "The formation energy is relative to hcp Zn, graphite, N₂ molecules, H₂ molecules and F₂ molecules.", "Our list of phases has no other structure of this formula, so none was compared.", "The gap in r²SCAN+rVV10 is typically 20 to 30% too narrow, by our tests."], "caution": "Some of these results are doubtful; see the notes after them.", "values": {"formation_energy_eV_per_atom": -0.682, "energy_above_hull_meV_per_atom": 264, "cohesive_energy_eV_per_atom": 4.91, "band_gap_eV": 4.8, "gap_is_direct": false, "least_direct_gap_eV": 4.88, "density_g_per_cm3": 2.11, "volume_Å3_per_atom": 11.49, "magnetic_order": "none", "covalent_groups_of_non_metals_per_formula_unit": {"C4H2F3N2": 2}, "dimensions_of_bonding": 3, "is_polar": true, "nearest_neighbours_Å": {"C–H": 1.08, "C–F": 1.34, "C–N": 1.34, "Zn–N": 1.99}, "neighbours": {"Zn": "4 N (2 at 1.99 and 2 at 2.00 Å) [ZnN₄ tetrahedron, angles 98 to 124°]", "C1 and C2": "1 H at 1.08 Å, 1 C at 1.37 Å and 1 N at 1.37 Å (C–C–N 108°)", "C3": "2 N at 1.34 Å (113° apart) and 1 C at 1.49 Å", "C4": "3 F (1 at 1.34 and 2 at 1.35 Å) and 1 C at 1.49 Å", "N1 and N2": "2 C at 1.34 to 1.37 Å (105° apart) and 1 Zn at 1.99 to 2.00 Å", "H1 and H2": "1 C at 1.08 Å", "F1, F2 and F3": "1 C at 1.34 to 1.35 Å"}, "lowest_mixture_of_other_formulas": [{"formula": "C", "share_of_atoms": 0.329}, {"formula": "NH4(HF)3F", "space_group": "R3c", "share_of_atoms": 0.298, "formation_energy_eV_per_atom": -1.365, "structure_is_from": "the Materials Project"}, {"formula": "N2", "space_group": "P4_2/mnm", "share_of_atoms": 0.149, "formation_energy_eV_per_atom": -0.047, "structure_is_from": "the Materials Project"}, {"formula": "ZnF2", "space_group": "P4_2/mnm", "share_of_atoms": 0.13, "formation_energy_eV_per_atom": -2.619, "structure_is_from": "the Materials Project"}, {"formula": "CF4", "space_group": "C2/c", "share_of_atoms": 0.093, "formation_energy_eV_per_atom": -2.036, "structure_is_from": "the Materials Project"}], "energy_above_that_mixture_meV_per_atom": 264}, "structure": {"cell": {"a": 8.375, "c": 13.057}, "sites": [["Zn", "3b", 0.5, 0.5, 0.0009], ["C", "6c", 0.0375, 0.2491, 0.8147], ["C", "6c", 0.1115, 0.8583, 0.5633], ["C", "6c", 0.2413, 0.7226, 0.4908], ["C", "6c", 0.2903, 0.579, 0.465], ["N", "6c", 0.125, 0.4187, 0.7683], ["N", "6c", 0.1314, 0.7063, 0.5691], ["H", "6c", 0.0262, 0.8796, 0.6169], ["H", "6c", 0.0933, 0.8611, 0.7882], ["F", "6c", 0.17, 0.4513, 0.399], ["F", "6c", 0.1958, 0.5427, 0.0872], ["F", "6c", 0.1945, 0.7065, 0.2158]], "relaxed_in": "r²SCAN+rVV10", "before_relaxation": {"source": "a measured one from the Crystallography Open Database", "space_group": "P6_4", "cell": {"a": 8.803, "c": 12.789}, "sites": [["Zn", "3b", 0.5, 0.5, 0], ["C", "6c", 0.0384, 0.2671, 0.8206], ["C", "6c", 0.1212, 0.8547, 0.5661], ["C", "6c", 0.2447, 0.7248, 0.4908], ["C", "6c", 0.2859, 0.5839, 0.4611], ["N", "6c", 0.1221, 0.4287, 0.7728], ["N", "6c", 0.1325, 0.7049, 0.568], ["H", "6c", 0.0472, 0.8711, 0.6132], ["H", "6c", 0.0754, 0.8221, 0.8002], ["F", "6c", 0.185, 0.4832, 0.3805], ["F", "6c", 0.1971, 0.545, 0.0971], ["F", "6c", 0.2153, 0.7413, 0.2087]]}}, "measured": ["Measured at 293 K: a = 8.803 Å and c = 12.789 Å (Arhangelskis et al., Chemistry of Materials, 2019; COD 4002907). The relaxed volume is 7.6% smaller. In the measured cell, the relaxed fractional coordinates put the farthest atom 0.34 Å from its measured place."], "notes_on_the_results": {"notes": ["Its volume ends 8% smaller than in the measured structure from which it began.", "No moments survive from a start with parallel spins.", "The band gap is indirect, from L to Γ. The least direct gap lies at L."]}, "run_times": {"relaxation_and_ground_state": ["The learned potential PET-MAD, first guess at the structure, which DFT may not use (69 atoms): 28 s on 4 vCPUs (AMD EPYC).", "r²SCAN+rVV10 single point, 2 runs (69 atoms): 16 s (75 k-points) and 22 s (18 k-points, spin-polarised) on 16 vCPUs (AMD EPYC).", "r²SCAN+rVV10 relaxation (69 atoms, 18 k-points, 10 steps): 39 s on 16 vCPUs (AMD EPYC).", "r²SCAN+rVV10 single point with band energies, 3 runs (69 atoms, 18 k-points): from 28 s (bands at 21 k-points) to 42 s (bands at 41 k-points) on 16 vCPUs (AMD EPYC), summing to 1.8 min.", "Together these used 51 vCPU-minutes."]}}